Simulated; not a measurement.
{"step": "SiCl2N(C(CH3)(NCH3))(CH3)* → Me-amd* + SiCl2*", "abbreviations": {"Me-amd": "N,N'-dimethylacetamidinate, C4H9N2"}, "face": "IrSi(011)", "about": "Part of a network of reactions for the thermal atomic layer deposition of IrSi on itself. The slab was cut from the crystal at rev-vdW-DF2's lattice (a = 5.556, b = 3.295, c = 6.265 Å), and is 7.4 Å thick, with its lowest 50% of atoms held and Si outermost. In rev-vdW-DF2 it had the lowest surface energy, by only 1 to 3%, of 38 endings of 9 low-index faces that aren't polar, each in its smallest cell, at chemical potentials midway between those of the film's equilibria with its two neighbouring solids. In rev-vdW-DF2's tests of this slab with Cl, CO and an adatom, a finer k-mesh than the energies' moved an energy of adsorption by up to 0.03 eV (1.6%), and more held layers by 0.07 eV (4.1%), where the percentages are of those energies' mean size.", "method": "Plane-wave PAW DFT in our DFT code. rev-vdW-DF2 made the structures and vibrations, from starts that learned potentials proposed, and r²SCAN+rVV10, optB88-vdW and RPBE are single points on those structures. optB88-vdW is close kin to rev-vdW-DF2, so their agreement shows little, and RPBE has no dispersion, so it binds large fragments too weakly. A star marks what is adsorbed. Each fragment is alone in its cell on a clean face, where a film that grows is crowded and rough. Energies are electronic, with no zero-point energy unless they say so. The slab is Ir48Si48, with its lowest 48 atoms held, in a cell of 1.57 nm² by 25 Å, with a dipole correction. Its k-mesh is 2×2 shifted for structures and 2×2 shifted for energies, which are extrapolated from a Gaussian smearing of 0.2 eV. Each energy had a search for lower electronic states. rev-vdW-DF2's also tested for a magnet, and the other methods have spin only where it found one. Wavenumbers are with the slab held still, so by the reduced mass the stretch of a bond to one of its atoms is too low, by up to about half where that atom is much the lighter. Reactants and products are each at their lowest found, and apart, from runs that aren't among those timed here. Atoms count as bonded within 1.22 times the sum of their covalent radii plus 0.1 Å, and hollows of different stacking aren't told apart.", "search": "The learned potential PET-MAD began 18 scans and 40 guesses with the bonds half made, and refined the lowest, which it also tried at 24 other places. Another learned potential climbed from 32 copies of the lowest tops. DFT tried 2 of the lowest paths, and a lower one may exist. Moves between sites and conformers are taken to be faster than the step. One calculator jumped between all these structures, which is the likely cause of any warning on its trajectory's energy.", "known_errors": ["Against 15 barriers of small molecules on Ru, Rh, Ir and NiAl, derived from measurements (three are those of functionals that match molecular beams, one of them RPBE), the mean absolute error was 0.41 eV (46% of the mean size) in rev-vdW-DF2, 0.50 (55%) in r²SCAN+rVV10, 0.35 (39%) in optB88-vdW and 0.16 (18%) in RPBE. On average rev-vdW-DF2 put the 7 from the gas 0.56 eV (77%) too low, the 5 splittings on the surface 0.29 eV (31%) too low and the 3 recombinations 0.28 eV (22%) too high. In rev-vdW-DF2, 29 differences between them of over 0.2 eV (0.87 on average) were 58% off, and 86% had the right sign. So rev-vdW-DF2 missed our pass mark (0.2 eV and 25%, with differences under 50% off and 85% right in sign). RPBE met it. Trends between faces are barely tested. No measured case had a halogen, a precursor or a large ligand, or was on Mo or a silicide.", "A random 162 steps were searched again on PET-MAD alone, about three times as hard and from another seed. In rev-vdW-DF2 its top was over 0.1 eV lower (about 14% of a typical barrier) in 24, and that much higher in 11. Only 10 of the lower ones were converged saddles that lead to the products, and those were at most 0.5 eV lower.", "As a test of the program alone, VASP made r²SCAN+rVV10 single points on the same structures for 1099 steps of smaller fragments without spin. Its barriers differed from our DFT code's by a mean 0.004 eV (0.6% of their mean size), and by at most 0.03."], "outcome": "The top is a saddle that was converged on DFT's forces, with a negative curvature along its mode. DFT relaxations from its two sides gave the structures before and after it. Those could stop at 0.05 eV/Å, so either may be a shelf and no true minimum.", "top_above_the_reactants_eV": {"rev-vdW-DF2": 0.57, "r²SCAN+rVV10": 0.49, "optB88-vdW": 0.77, "RPBE": 0.98, "range": "0.49 eV, 70% of their mean size (0.28 eV without RPBE)"}, "reaction_energy_eV": {"rev-vdW-DF2": -0.22, "r²SCAN+rVV10": -0.28, "optB88-vdW": -0.16, "RPBE": -0.52, "range": "0.36 eV, 122% of their mean size (0.12 eV without RPBE)", "signs": "agree"}, "rates": {"about": "By transition-state theory, at kT/h over the highest in free energy of the top and the two sides, with no tunnelling, diffusion or count of equivalent paths. Where two fragments meet, a constant is per site, and is to be multiplied by both coverages. The adsorbate's atoms vibrate harmonically on a rigid slab, with imaginary modes and those under 50 cm⁻¹ raised to that, which understates the entropy of what is loosely bound.", "°C": [200, 300, 400], "forward": {"rev-vdW-DF2_zero_point_change_to_the_top_eV": -0.06, "rev-vdW-DF2_prefactor_over_the_top_at_300_°C_per_s": "2.3e+11", "log10_rate_constant_per_s": {"rev-vdW-DF2": [5.9, 6.9, 7.5], "r²SCAN+rVV10": [6.8, 7.6, 8.2], "optB88-vdW": [3.8, 5.1, 6.1], "RPBE": [1.5, 3.3, 4.5], "range": [5.3, 4.3, 3.7], "range_without_RPBE": [3.0, 2.5, 2.1]}}, "backward": {"rev-vdW-DF2_zero_point_change_to_the_top_eV": -0.05, "rev-vdW-DF2_prefactor_over_the_top_at_300_°C_per_s": "1.9e+11", "log10_rate_constant_per_s": {"rev-vdW-DF2": [3.4, 4.8, 5.8], "r²SCAN+rVV10": [3.7, 5.0, 5.9], "optB88-vdW": [2.0, 3.6, 4.8], "RPBE": [-4.1, -1.4, 0.5], "range": [7.8, 6.4, 5.4], "range_without_RPBE": [1.7, 1.4, 1.1]}}}, "in_rev-vdW-DF2": {"apart": {"SiCl2N(C(CH3)(NCH3))(CH3)*": "N to 1 Si; Si to 1 Ir", "Me-amd*": "N to 1 Si (×2)", "SiCl2*": "Si to 2 Ir"}, "along_the_path": {"before": {"eV_against_the_top_on_the_structures_mesh": -0.43, "parting_N11–Si16_Å": 1.87, "bonded": "N to 1 Si (×2); C to 1 Ir; Si to 1 Ir and 1 Si"}, "top": {"eV_against_the_top_on_the_structures_mesh": 0.0, "parting_N11–Si16_Å": 2.56, "bonded": "N to 1 Si (×2); C to 1 Ir; Si to 2 Ir and 1 Si"}, "after": {"eV_against_the_top_on_the_structures_mesh": -0.18, "parting_N11–Si16_Å": 3.35, "bonded": "N to 1 Si (×2); C to 1 Ir; Si to 2 Ir"}}, "at_the_top": {"bonds_to_the_slab_Å": {"N5–Si(s)": [1.72], "C6–Ir(s)": [2.22], "N11–Si(s)": [1.8], "Si16–Ir(s)": [2.33, 2.52], "Si16–Si(s)": [2.93]}, "own_bonds_Å": {"C1–N5": 1.45, "N5–C6": 1.44, "C6–C7": 1.52, "C6–N11": 1.55, "N11–C12": 1.47, "Si16–Cl17": 2.08, "Si16–Cl18": 2.1}, "bader_charge_e": -0.96, "bader_charges_e": {"C1": 0.36, "N5": -1.43, "C6": 0.46, "C7": 0.02, "N11": -1.32, "C12": 0.32, "Si16": 1.94, "Cl17": -0.73, "Cl18": -0.71}, "work_function_eV": {"clean": 4.95, "with_it": 4.57}, "d_band_centre_of_the_bonded_atoms_when_clean_eV": -2.12, "largest_move_of_a_slab_atom_Å": 0.27, "wavenumbers_cm-1": "130i 47 83 109 120 130 139 145 153 172 187 225 242 251 261 277 361 362 379 416 483 491 517 577 619 697 847 1004 1037 1054 1071 1090 1093 1136 1185 1209 1342 1391 1399 1414 1424 1426 1440 1448 1450 2904 2916 2925 2956 2983 2991 3008 3023 3034", "structure_Å": "C1 0.00 0.00 2.90; H2 -0.75 -0.08 3.70; H3 0.25 1.06 2.77; H4 0.92 -0.52 3.21; N5 -0.51 -0.50 1.64; C6 -0.97 -1.86 1.47; C7 -0.12 -2.87 2.22; H8 -0.21 -2.74 3.31; H9 -0.40 -3.90 1.96; H10 0.93 -2.72 1.94; N11 -2.48 -2.03 1.77; C12 -2.84 -2.80 2.97; H13 -2.50 -2.29 3.88; H14 -3.93 -2.90 3.01; H15 -2.41 -3.82 2.96; Si16 -3.76 0.12 1.23; Cl17 -2.95 1.57 2.49; Cl18 -5.24 -0.71 2.47; Si(s) -0.56 0.16 0.05; Ir(s) -0.85 -2.24 -0.71; Si(s) -3.07 -2.51 0.14; Ir(s) -2.86 -0.21 -0.89; Ir(s) -5.43 0.84 -0.52"}}, "run_times": ["a search for a fragment's poses with the learned potential PET-MAD (114 atoms): 1,031 s on 16 vCPUs (Intel Xeon).", "a search for a step's saddles with the learned potential PET-MAD (114 atoms): 983 s on 16 vCPUs (Intel Xeon).", "rev-vdW-DF2 search for a saddle and its ends in our DFT code, with the learned potential PET-MAD choosing the steps (114 atoms): 1,658 s on 16 vCPUs (Intel Xeon).", "rev-vdW-DF2 relaxation of a slab in our DFT code (96 atoms): 55 s on 16 vCPUs (AMD EPYC).", "rev-vdW-DF2 single point on a slab in our DFT code, with a search for lower electronic states, 3 runs (96 to 114 atoms): 29 to 316 s each on 16 vCPUs (AMD EPYC).", "r²SCAN+rVV10 single point on a slab in our DFT code, with a search for lower electronic states, 2 runs (96 to 114 atoms): 116 to 265 s each on 16 vCPUs (AMD EPYC, Intel Xeon).", "optB88-vdW single point on a slab in our DFT code, with a search for lower electronic states, 2 runs (96 to 114 atoms): 31 to 58 s each on 16 vCPUs (AMD EPYC, Intel Xeon).", "RPBE single point on a slab in our DFT code, with a search for lower electronic states, 2 runs (96 to 114 atoms): 21 to 31 s each on 16 vCPUs (AMD EPYC).", "searches for saddles and their ends with a learned potential, and not DFT (114 atoms): 21 s on one shared H100.", "rev-vdW-DF2 force constants of an adsorbate by finite differences in our DFT code, 3 runs (114 atoms): 1,107 to 1,607 s each on 16 vCPUs (Intel Xeon)."]}